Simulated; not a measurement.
{"formula": "SrAg2GeSe4", "space_group": "I222", "property": "band gap", "method": {"name": "HSE06, without phonons or spin–orbit coupling, but for the values that name the coupling", "program": "dft", "known_error": "In our tests on 80 compounds of Cu or Ag, HSE06 missed the measured gap by 0.35 eV on average, and was usually too narrow."}, "notes": ["The change that spin–orbit coupling makes to the gap is from HSE06 made self-consistent with it.", "Coordinates of k are in the reciprocal axes of the conventional cell."], "structure": {"cell": {"a": 7.098, "b": 7.181, "c": 7.883}, "sites": [["Ag", "4i", 0, 0, 0.3111], ["Sr", "2b", 0.5, 0, 0], ["Ge", "2d", 0, 0.5, 0], ["Se", "8k", 0.1927, 0.3061, 0.1685]], "relaxed_in": "r²SCAN+rVV10", "starting_structure": "a calculated one, made by putting other elements into a structure from the Materials Project or the Crystallography Open Database and relaxing it with the learned potential PET-OMat"}, "values": {"band_gap_eV": 0.73, "gap_type": "indirect", "valence_top_at": "zone-boundary point k = (0, 0, 1)", "conduction_bottom_at": "Γ", "least_direct_gap_eV": 0.77, "least_direct_gap_at": "zone-boundary point k = (0, 0, 1)", "band_gap_with_spin_orbit_eV": 0.73, "least_direct_gap_with_spin_orbit_eV": 0.77}, "ground_state": {"method": "r²SCAN+rVV10", "program": "dft", "energy_above_hull_meV_per_atom": 0, "band_gap_eV": 0.24, "magnetic_order": "none"}, "run_times": {"this_property": ["HSE06 single point with band energies, 4 runs (8 atoms): from 34 s (4×4×4 k-mesh, bands at 4 k-points) to 62 s (96 k-points, bands at 5 k-points) on 16 vCPUs (AMD EPYC), summing to 3.1 min.", "HSE06 single point, 2 runs (8 atoms): 41 s (4×4×4 k-mesh) and 21 min (96 k-points) on 16 vCPUs (AMD EPYC).", "r²SCAN+SOC single point with band energies (8 atoms, 4×4×4 k-mesh, with a search for the band edges over many further k-points): 13 s on 16 vCPUs (AMD EPYC).", "HSE06+SOC single point (8 atoms, 4×4×4 k-mesh): 2.5 min on 16 vCPUs (AMD EPYC).", "HSE06+SOC single point with band energies (8 atoms, 4×4×4 k-mesh, bands at 4 k-points): 3.6 min on 32 vCPUs (AMD EPYC).", "r²SCAN single point, 2 runs (8 atoms): 7 s (4×4×4 k-mesh) and 15 s (192 k-points) on 4 vCPUs (AMD EPYC).", "r²SCAN single point with band energies, 2 runs (8 atoms, 108 k-points): 13 s (bands at 4 k-points) and 31 s (bands at 102 k-points) on 4 vCPUs (AMD EPYC).", "Together these used 9.4 vCPU-hours."]}}